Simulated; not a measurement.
{"formula": "GaSbO4", "space_group": "Cmmm", "property": "surface energy and band edges", "of": {"face": "(1 3 1)", "termination": "O, with O at 0.38 Å and GaSb at 0.53 Å beneath it as cut"}, "method": {"name": "r²SCAN on a slab, with HSE06 for the band edges that are marked so", "program": "dft", "known_error": "In our tests on ten faces, ionisation energies were on average 0.4 eV off in HSE06 and 0.8 in r²SCAN, and up to 1.1 and 1.7 too low (MgO), and seven faces' affinities 0.3 and 0.4 eV off on average, and up to 0.9 and 1.2; the surface energy is untested."}, "notes": ["The band edges are the crystal's own, and leave out the face's states in the gap.", "The cut breaks 10.7 Ga–O (1.97 to 2.02 Å) and 5.3 Sb–O (2.00 Å) bonds per nm², for the two new faces together.", "The slab is bare and stoichiometric. A learned potential (PET-OMat) chose its cut and starting positions, from which r²SCAN relaxed it, with its middle held. A reconstruction may have been missed.", "The values leave out spin–orbit coupling.", "The remaining notes are on the crystal's structure and ground state.", "The gap in r²SCAN is typically 20 to 30% too narrow, by our tests."], "values": {"surface_energy_J_per_m2": 1.47, "ionisation_energy_eV": 7.29, "electron_affinity_eV": 5.36, "ionisation_energy_hse06_eV": 8.13, "electron_affinity_hse06_eV": 5.08, "gap_at_face_eV": 1.83, "filled_surface_states_above_valence_top_eV": 0.1, "tensile_surface_stress_averaged_over_directions_N_per_m": 1.2, "outer_atoms_move_out_from_slab_middle_A": {"O": 0.1}}, "structure": {"cell": {"a": 6.38, "b": 6.614, "c": 3.063}, "sites": [["Ga", "2a", 0, 0, 0], ["Sb", "2c", 0.5, 0, 0.5], ["O", "4h", 0.1935, 0, 0.5], ["O", "4i", 0, 0.3052, 0]], "relaxed_in": "r²SCAN", "starting_structure": "a calculated one from the Materials Project", "slab": {"atoms": 54, "thickness_A": 15.5, "surface_cell": {"a": 5.52, "b": 7.08, "gamma": 106.3}}}, "ground_state": {"method": "r²SCAN", "program": "dft", "energy_above_hull_meV_per_atom": 0, "magnetic_order": "none"}, "run_times": {"this_property": ["The learned potential PET-OMat, first guess at the structure, which DFT may not use (6 atoms): 9 s on 4 vCPUs (Intel Xeon).", "The learned potential PET-OMat, screening and relaxations of candidate slabs, 2 runs (at most 128 atoms): 1.9 min (1 face) and 3.8 min (13 faces) on 16 vCPUs (AMD EPYC).", "r²SCAN relaxation in a fixed cell (30 atoms, 18 k-points, cell with vacuum, 6 steps): 22 s on 4 vCPUs (AMD EPYC 9R45).", "r²SCAN single point, 2 runs: 6 s (6 atoms, 224 k-points) and 20 s (30 atoms, 28 k-points, cell with vacuum) on 4 vCPUs.", "r²SCAN relaxation in a fixed cell, 3 runs (cell with vacuum): from 13 s (36 atoms, 9 k-points, 5 steps) to 24 s (54 atoms, 9 k-points, 6 steps) on 16 vCPUs (AMD EPYC), summing to 54 s.", "r²SCAN single point, 3 runs (cell with vacuum): from 12 s (36 atoms, 12 k-points) to 18 s (54 atoms, 12 k-points) on 16 vCPUs (AMD EPYC), summing to 45 s.", "r²SCAN single point, 3 runs: from 9 s (6 atoms, 168 k-points) to 21 s (36 atoms, 6 k-points, cell with vacuum) on 4 vCPUs (AMD EPYC), summing to 43 s.", "r²SCAN single point with band energies, 2 runs (cell with vacuum): 22 s (42 atoms, 28 k-points, bands at 28 k-points) and 42 s (54 atoms, 12 k-points, bands at 29 k-points) on 16 vCPUs (AMD EPYC).", "r²SCAN single point with band energies (6 atoms, 128 k-points, bands at 1 k-point): 5 s on 4 vCPUs (AMD EPYC).", "HSE06 single point (6 atoms, 128 k-points): 7 s on 16 vCPUs (Intel Xeon).", "HSE06 single point, 2 runs (cell with vacuum): 21 s (30 atoms, 8 k-points) and 36 s (36 atoms, 6 k-points) on 16 vCPUs (AMD EPYC).", "Together these used 2.6 vCPU-hours.", "These runs were for 2 cuts of its faces together."]}}